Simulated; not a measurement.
{"property": "core-level binding energies and their shifts (XPS)", "surface": "bare monoclinic ZrO₂(-111)", "species": "What this step leaves on the surface.", "step": "Dissociative adsorption, on bare monoclinic ZrO₂(-111): MoO₂Cl₂ dissociates at its bond to Cl", "equation": "MoO₂Cl₂ → MoO₂Cl* + Cl*", "notation": "A star marks what is bound to the surface.", "molecules": ["MoO₂Cl₂, dichlorodioxomolybdenum"], "structure_from": "r²SCAN+rVV10 in our DFT code relaxed it, after a search with a learned potential. In that functional the step's energy is -3.20 eV, where a negative one is downhill. That doesn't show that the step occurs, and the product may have lower forms.", "series": ["Core levels after a step on several surfaces: MoO₂Cl₂ dissociates at its bond to Cl, changing the surface", "Core levels after a step on bare monoclinic ZrO₂(-111): MoO₂Cl₂ loses one Cl after another, the first as it arrives from the gas, changing the number of ligands already lost"], "slab": "The slab was cut from the bulk crystal, with 3 trilayers, of which the lowest is held. Its back is bare and relaxed. Here its cell has 74 O, 36 Zr, Mo and 2 Cl in all, on 1.33 nm², which makes 0.75 of the added species per nm².", "definition": "A binding energy is the energy that takes one electron out of that atom's core shell, with the other electrons relaxed and the nuclei held, as in the main line of an X-ray photoelectron spectrum (XPS). It counts from the clean face's vacuum level, with the substrate's own lines held where they are on the clean face, as spectra are aligned in practice. A measured spectrum counts from the sample's Fermi level, and so lies several eV lower, so it's the distances between the lines here, the substrate's included, that compare with one. A shift is this line less the other, so that a positive one is a higher binding energy. Its initial-state part is the change in the depth of the shell's Kohn–Sham level without a hole, and its final-state part is the rest, which is negative where the hole is better screened. Satellites, multiplets and vibrations are left out.", "method": "Plane-wave PAW DFT in VASP 6.6.1, in r²SCAN, HSE06 and PBEsol, all on that one structure, with a cutoff of 450 eV, real-space projectors, Gaussian smearing of 0.05 eV, the Γ point, and the Coulomb kernel cut off across the vacuum. The PAW files are O, Zr_sv, Mo_sv and Cl_GW. Each energy is the difference of two self-consistent total energies, with and without the hole (ΔSCF). The hole is spherical and has no spin, and the rest of the core is frozen. The runs have no spin. The electron leaves the slab. Our own classical correction turns the thin slab, with a hole in every cell, into a thick solid with one hole. It treats the hole as a charge in a layered dielectric (after Komsa and Pasquarello, Phys. Rev. Lett. 110, 095505, 2013), whose permittivity is the slab's own answer to a field in r²SCAN. With a hole the bands' fillings are held, with few or no empty bands, so VASP's warnings of too few bands and of their order are expected. The energy is minimised until a step gains under 3 meV, or for at most 16 steps (twice, if those still gain over 30), in PBEsol from the ground state's orbitals, and then in each other functional from the last one's. That aims at the state which grows out of the ground state, though where the hole pulls an empty level down, electrons can drift into it. Charges are Bader's, from critic2, and count the hole's own. They're only a rough guide to a shift, since a hole makes its atom's basin swell, and the border between two atoms of one element moves easily. So a species' gain of Bader electrons overstates what the hole draws from the slab, most of all where its atom is bonded to the surface. A bond here is a distance within about 0.4 Å of the sum of two covalent radii.", "scale": "", "known_errors": "Our lab check was on OH, water and small molecules on oxides, half of them on TiO₂. r²SCAN missed 14 measured shifts between two lines of one element in one sample by 0.30 eV on average, or 11% of their mean size (HSE06 by 0.31 eV and PBEsol by 0.29 eV), and by 1.1 at most, and had the right sign in 14 of the 14 of 0.2 eV or more. It missed 4 distances between lines of unlike elements by 0.34 eV on average, or 0.16% (HSE06 by 0.26 eV and PBEsol by 0.53 eV), and by 0.5 at most. That met our own marks. It had no case like this one, with such a species on this sort of substrate, so these values' errors may be larger. A transition metal's own line in a compound is less sure: r²SCAN missed 6 measured shifts of Ti, Cr, Fe and Co between gases by 0.45 eV on average, or 18% (HSE06 by 0.30 eV). The scale of Mo and Zr is set in a metallic crystal, and carries over to other materials less well. On such scales r²SCAN's binding energies of gases were off from measurements by -0.1 to +0.1 eV for Sn, -1.2 to -0.3 eV for Ti, -1.1 to -0.3 eV for Cr, +0.3 to +0.4 eV for Fe and +0.2 to +0.9 eV for Co (at most 0.3%), and no other element was tested. A distance between such a line and another element's has that error too, and shifts between like compounds should be surer. On the molecules by which we chose the PAW files, r²SCAN's shifts differed on average from those of all-electron PySCF, whose whole core relaxes, by 0.17 eV for Mo (3%; 4 molecules; 0.04 eV in the final-state part alone), 0.09 eV for Cl (3%; 7 molecules; 0.03 eV in the final-state part alone), 0.03 eV for O (2%; 8 molecules; 0.05 eV in the final-state part alone) and 0.05 eV for Zr (2%; 4 molecules; 0.05 eV in the final-state part alone). In tests on a few insulators and semiconductors, a line moved by 0.03 eV on average and 0.16 at most with the holes twice as far apart, at the same coverage (21 holes, in PBEsol); by 0.03 eV on average and 0.10 at most with a thicker slab (9 holes, in PBEsol); by 0.01 eV on average and 0.08 at most with a finer k-mesh (15 holes, in PBEsol); by 0.03 eV on average and 0.13 at most with a cutoff of 600 eV and exact projectors (9 holes, in r²SCAN). Between our thin slabs of one compound, the distance of the substrate's own lines from each other varies by up to about 0.4 eV (0.7 in SrTiO₃). No shift of a surface species from a free molecule was checked against measurements, and such a one also has the error of the face's vacuum level. The lines are for this coverage, and include the field of the species in the other cells. In three PBEsol tests outside metals, a quarter of the coverage moved a line by 0.14 to 0.37 eV, or 14 to 27% of the species' change to the vacuum level. A line also depends on its structure: bonds 0.02 Å shorter moved one molecule's Hf 4f by 0.22 eV.", "substrate": {"about": "Its own lines are of a hole on one atom near the clean slab's middle, which is only 4 Å under its outermost atoms, moved by their initial-state shifts to the mean of that element's atoms there.", "binding_energy_eV": {"Zr 3d5/2": {"r²SCAN": 186.73, "HSE06": 186.76, "PBEsol": 186.43}, "O 1s": {"r²SCAN": 535.15, "HSE06": 535.18, "PBEsol": 535.34}}, "standard_deviation_of_those_atoms'_levels_in_r²SCAN_eV": {"Zr": 0.09, "O": 0.29}, "electronic_permittivity_in_the_slab's_middle_in_r²SCAN": 4.9, "change_of_the_vacuum_level_from_the_clean_face's_in_r²SCAN_eV": 0.36}, "lines": [{"line": "Mo 3d5/2", "atom": "Mo1", "which_is": "Mo in ClMoO2, bonded to 2 O and Cl, and to 2 O of the surface", "atoms_like_it_with_itself": 1, "bond_lengths_ang": {"O": [1.72, 1.76], "Cl": [2.26], "surface O": [1.84, 2.23]}, "height_over_the_clean_face's_outermost_heavy_atom_ang": 1.0, "doubt": "Its energy was slow to settle, probably as electrons drifted into a level that the hole pulls down. So every functional's value may include some or all of that transfer, and a measured line may be split, or lie higher. The functionals differ by over 1 eV, which is far more than usual.", "binding_energy_eV": {"r²SCAN": 237.97, "HSE06": 238.87, "PBEsol": 237.46}, "shifts": [{"from": "free MoO2Cl2's Mo bonded to 2 O and 2 Cl", "eV": {"r²SCAN": -1.65, "HSE06": -1.4, "PBEsol": -1.68}, "initial-state_part_in_r²SCAN_eV": 0.29, "final-state_part_in_r²SCAN_eV": -1.94}], "in_r²SCAN": {"bader_charge_without_and_with_the_hole_e": [2.6, 2.26], "species'_gain_of_bader_electrons_with_the_hole": 0.62, "correction_for_the_hole's_images_already_included_eV": 2.41}}, {"line": "Cl 2p3/2", "atom": "Cl2", "which_is": "Cl, bonded to 2 Zr of the surface", "atoms_like_it_with_itself": 1, "bond_lengths_ang": {"surface Zr": [2.59, 2.98]}, "height_over_the_clean_face's_outermost_heavy_atom_ang": 0.9, "binding_energy_eV": {"r²SCAN": 203.23, "HSE06": 203.25, "PBEsol": 203.29}, "shifts": [{"from": "free MoO2Cl2's Cl bonded to Mo", "eV": {"r²SCAN": -3.32, "HSE06": -3.34, "PBEsol": -3.27}, "initial-state_part_in_r²SCAN_eV": -1.96, "final-state_part_in_r²SCAN_eV": -1.36}], "in_r²SCAN": {"bader_charge_without_and_with_the_hole_e": [-0.71, 0.02], "species'_gain_of_bader_electrons_with_the_hole": 0.22, "correction_for_the_hole's_images_already_included_eV": 2.38}}, {"line": "O 1s", "atom": "O3", "which_is": "O in ClMoO2, bonded to Mo, and to Zr of the surface", "atoms_like_it_with_itself": 2, "bond_lengths_ang": {"Mo": [1.76], "surface Zr": [2.33]}, "height_over_the_clean_face's_outermost_heavy_atom_ang": 0.7, "binding_energy_eV": {"r²SCAN": 536.27, "HSE06": 536.35, "PBEsol": 536.34}, "shifts": [{"from": "the substrate's own line", "eV": {"r²SCAN": 1.12, "HSE06": 1.18, "PBEsol": 1.0}, "initial-state_part_in_r²SCAN_eV": 1.28, "final-state_part_in_r²SCAN_eV": -0.16}, {"from": "free MoO2Cl2's O bonded to Mo", "eV": {"r²SCAN": -2.12, "HSE06": -2.09, "PBEsol": -2.12}, "initial-state_part_in_r²SCAN_eV": -0.53, "final-state_part_in_r²SCAN_eV": -1.59}], "in_r²SCAN": {"bader_charge_without_and_with_the_hole_e": [-0.98, -0.65], "species'_gain_of_bader_electrons_with_the_hole": 0.37, "range_of_the_like_atoms'_initial-state_shifts_from_this_one_eV": [0.0, 0.3], "correction_for_the_hole's_images_already_included_eV": 2.44}}, {"line": "Cl 2p3/2", "atom": "Cl4", "which_is": "Cl in ClMoO2, bonded to Mo", "atoms_like_it_with_itself": 1, "bond_lengths_ang": {"Mo": [2.26]}, "height_over_the_clean_face's_outermost_heavy_atom_ang": 3.2, "binding_energy_eV": {"r²SCAN": 204.67, "HSE06": 204.78, "PBEsol": 204.67}, "shifts": [{"from": "free MoO2Cl2's Cl bonded to Mo", "eV": {"r²SCAN": -1.88, "HSE06": -1.81, "PBEsol": -1.9}, "initial-state_part_in_r²SCAN_eV": -0.52, "final-state_part_in_r²SCAN_eV": -1.36}], "in_r²SCAN": {"bader_charge_without_and_with_the_hole_e": [-0.46, 0.14], "species'_gain_of_bader_electrons_with_the_hole": 0.33, "correction_for_the_hole's_images_already_included_eV": 2.69}}, {"line": "O 1s", "atom": "O5", "which_is": "surface O bonded to 3 Zr, and to Mo of the species", "atoms_like_it_with_itself": 1, "bond_lengths_ang": {"Zr": [2.13, 2.19, 2.25], "species Mo": [2.23]}, "height_over_the_clean_face's_outermost_heavy_atom_ang": -1.2, "binding_energy_eV": {"r²SCAN": 535.27, "HSE06": 535.34, "PBEsol": 535.45}, "shifts": [{"from": "the substrate's own line", "eV": {"r²SCAN": 0.12, "HSE06": 0.17, "PBEsol": 0.11}, "initial-state_part_in_r²SCAN_eV": 0.08, "final-state_part_in_r²SCAN_eV": 0.04}], "in_r²SCAN": {"bader_charge_without_and_with_the_hole_e": [-1.31, -0.83], "correction_for_the_hole's_images_already_included_eV": 2.28}}, {"line": "Zr 3d5/2", "atom": "Zr6", "which_is": "surface Zr bonded to 6 O, and to O of the species", "atoms_like_it_with_itself": 2, "bond_lengths_ang": {"O": [2.05, 2.08, 2.1, 2.19, 2.19, 2.23], "species O": [2.31]}, "height_over_the_clean_face's_outermost_heavy_atom_ang": -1.1, "binding_energy_eV": {"r²SCAN": 186.64, "HSE06": 186.68, "PBEsol": 186.33}, "shifts": [{"from": "the substrate's own line", "eV": {"r²SCAN": -0.09, "HSE06": -0.08, "PBEsol": -0.09}, "initial-state_part_in_r²SCAN_eV": -0.16, "final-state_part_in_r²SCAN_eV": 0.07}], "in_r²SCAN": {"bader_charge_without_and_with_the_hole_e": [2.65, 2.71], "range_of_the_like_atoms'_initial-state_shifts_from_this_one_eV": [0.0, 0.3], "correction_for_the_hole's_images_already_included_eV": 2.22}}, {"line": "Zr 3d5/2", "atom": "Zr7", "which_is": "surface Zr bonded to 6 O, and to Cl of the species", "atoms_like_it_with_itself": 1, "bond_lengths_ang": {"O": [2.05, 2.16, 2.17, 2.18, 2.2, 2.2], "species Cl": [2.59]}, "height_over_the_clean_face's_outermost_heavy_atom_ang": -1.3, "binding_energy_eV": {"r²SCAN": 186.78, "HSE06": 186.81, "PBEsol": 186.46}, "shifts": [{"from": "the substrate's own line", "eV": {"r²SCAN": 0.05, "HSE06": 0.04, "PBEsol": 0.03}, "initial-state_part_in_r²SCAN_eV": 0.03, "final-state_part_in_r²SCAN_eV": 0.02}], "in_r²SCAN": {"bader_charge_without_and_with_the_hole_e": [2.62, 2.65], "correction_for_the_hole's_images_already_included_eV": 2.21}}, {"line": "Zr 3d5/2", "atom": "Zr8", "which_is": "surface Zr bonded to 6 O, and to Cl of the species", "atoms_like_it_with_itself": 1, "bond_lengths_ang": {"O": [2.04, 2.08, 2.15, 2.15, 2.18, 2.43], "species Cl": [2.98]}, "height_over_the_clean_face's_outermost_heavy_atom_ang": -0.9, "binding_energy_eV": {"r²SCAN": 187.12, "HSE06": 187.2, "PBEsol": 186.78}, "shifts": [{"from": "the substrate's own line", "eV": {"r²SCAN": 0.39, "HSE06": 0.44, "PBEsol": 0.35}, "initial-state_part_in_r²SCAN_eV": 0.41, "final-state_part_in_r²SCAN_eV": -0.02}], "in_r²SCAN": {"bader_charge_without_and_with_the_hole_e": [2.65, 2.68], "correction_for_the_hole's_images_already_included_eV": 2.21}}, {"line": "O 1s", "atom": "O9", "which_is": "surface O bonded to 2 Zr, and to Mo of the species", "atoms_like_it_with_itself": 1, "bond_lengths_ang": {"Zr": [2.31, 2.43], "species Mo": [1.84]}, "height_over_the_clean_face's_outermost_heavy_atom_ang": 0.2, "binding_energy_eV": {"r²SCAN": 536.19, "HSE06": 536.26, "PBEsol": 536.29}, "shifts": [{"from": "the substrate's own line", "eV": {"r²SCAN": 1.05, "HSE06": 1.08, "PBEsol": 0.95}, "initial-state_part_in_r²SCAN_eV": 1.17, "final-state_part_in_r²SCAN_eV": -0.12}], "in_r²SCAN": {"bader_charge_without_and_with_the_hole_e": [-1.11, -0.73], "correction_for_the_hole's_images_already_included_eV": 2.4}}], "agreement_of_the_functionals": {"shifts_whose_sign_they_agree_on": 8, "shifts_whose_sign_they_disagree_on": 0, "other_shifts_within_0.1_eV_of_zero_in_one_or_more": 2, "their_mean_span": "0.09 eV, or 8% of the shifts' mean size"}, "clean_face's_top_atoms'_binding_energies_in_r²SCAN_eV": ["O bonded to 2 Zr, 0.0 Å deep: 534.21", "Zr bonded to 6 O, 1.4 Å deep: 186.75", "O bonded to 3 Zr, 0.4 Å deep: 534.88", "Zr bonded to 7 O, 1.4 Å deep: 186.50", "O bonded to 4 Zr, 2.1 Å deep: 535.05", "O bonded to 3 Zr, 0.9 Å deep: 534.73", "O bonded to 3 Zr, 2.5 Å deep: 534.99"], "structure": {"about": "In Å, with z along the outward normal. The atoms with lines are numbered, and the rest of the species and the slab's nearest atoms follow.", "cell_ang": [[11.97, 0.0, 0.0], [-4.981, 11.115, 0.0], [0.0, 0.0, 22.0]], "atoms": ["Mo1 0.00 0.00 0.00", "Cl2 -4.07 2.67 -0.15", "O3 1.24 -1.21 -0.30", "Cl4 0.39 0.61 2.14", "O5 -0.14 -0.40 -2.19", "Zr6 -2.22 -1.10 -2.14", "Zr7 -4.63 1.43 -2.36", "Zr8 -1.70 2.90 -1.94", "O9 0.04 1.66 -0.79", "O -1.54 -0.76 0.05", "O -0.55 2.15 -3.45", "O -2.14 -1.44 -4.16", "O -6.56 0.92 -1.87", "O -3.36 3.00 -3.18", "O -3.40 -2.68 -1.48", "O -2.58 0.94 -1.84", "Zr 1.24 1.14 -2.69", "O -0.19 4.43 -1.85", "O -4.25 -0.62 -2.91", "O -2.64 4.83 -1.56", "O -0.89 -2.83 -1.96", "O -5.02 1.31 -4.52", "O -5.85 3.25 -2.57", "Zr 1.05 -2.31 -2.34", "O 2.22 -0.72 -3.18", "O 3.02 -2.77 -1.67", "O 2.93 1.10 -1.52", "O 0.62 -2.38 -4.51", "Zr -4.58 4.88 -2.43", "Zr -7.83 -0.82 -1.89", "O 2.11 3.07 -3.01", "Zr -5.24 -2.55 -2.46", "Zr -3.88 -0.54 -5.04", "Zr -7.79 2.67 -2.23"]}, "run_times": ["the ground state of a slab in VASP, in PBEsol and then r²SCAN and then HSE06, with its answer to a field (113 atoms): 3,432 s on 16 vCPUs (Intel Xeon).", "a core hole of a slab in VASP, in PBEsol and then r²SCAN and then HSE06, 9 runs (113 atoms): 1,464 to 2,918 s each on 16 vCPUs (AMD EPYC)."]}